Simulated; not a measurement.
{"formula": "Cs2CaMnI6", "space_group": "P-3m1", "property": "orbital make-up of the electronic states", "method": {"name": "r²SCAN+U+rVV10 (U = 1.7 eV on Mn), with Löwdin's projections of the states", "program": "our DFT code", "known_error": "In our tests on eleven compounds of Cr to Ni, VASP's U, which acts on other orbitals than our DFT code's, gave the d states 1 to 9 points more of the valence edge, in one made the lowest empty state another band's, and moved the d states' centre up by up to 0.4 eV and the anion's p down by up to 0.6 in the five where those were compared, while another choice of orbitals often changes a share by 10 to 60% of itself."}, "notes": ["Our DFT code projects the states on free atoms' orbitals, made orthogonal by Löwdin's method, and our own script averages over energy, so counts and shares are approximate.", "A shell's centre is the mean energy of the middle 80% of its filled states, over all its element's atoms, and its marks are the means around their 10% and 90% points. Its count includes its share of the bonds, so a formally empty shell has one too.", "Energies are from the valence-band top, and states are counted down to −12 eV, or −17 for Cs 5p and I 5p. A shell may have gaps between its marks, so its centre is a mean and needn't be a level. Weight in a distant band can pull a mark far out, and the centre too.", "The U lowers the filled states of the shell that it acts on and raises the empty ones, so these figures depend on its size.", "The shares of the highest filled and the lowest empty state are means over any states that are degenerate with them. Those within 0.3 eV can differ, since a flatter band nearby can outweigh that state.", "The rest of the states lies in shells that aren't named, such as most elements' outer s, or in no orbital, as between the atoms. Most metals' empty p shells aren't projected on, so their neighbours' counts and shares take in part of that weight.", "The empty d shell of Ca is projected on for the shares, and not for the counts.", "The empty d shell of Cs isn't projected on, so the other atoms' shares take in part of that weight.", "The d shell of Ca is wide enough to take in part of the neighbours' states, so its weight in the filled states can be too high.", "These states are calculated without spin–orbit coupling, which would split Cs 5p and I 5p.", "The remaining notes are on the crystal's structure and ground state.", "In our tests on five chlorides and bromides, the gap in r²SCAN with a U was up to 1.5 eV too narrow.", "With spin–orbit coupling a gap in r²SCAN+U+rVV10 is usually too narrow, so it needn't be nearer the real one than the gap without.", "r²SCAN+U+rVV10 can choose the wrong magnetic order, or give one to a crystal that really has none."], "caution": "The crystal's structure or ground state is in some doubt; see the notes after the results.", "structure": {"cell": {"a": 8.252, "c": 7.152}, "sites": [["Cs", "2d", "1/3", "2/3", 0.255], ["Ca", "1a", 0, 0, 0], ["Mn", "1b", 0, 0, 0.5], ["I", "6i", 0.1686, 0.8314, 0.7343]], "relaxed_in": "r²SCAN+U+rVV10 (U = 1.7 eV on Mn)", "starting_structure": "a calculated one from the Alexandria database"}, "values": {"filled_shells": {"Cs 5p": {"electrons_per_atom": 6.0, "centre_eV": -7.73, "lower_mark_eV": -7.8, "upper_mark_eV": -7.7}, "Mn 3d": {"electrons_per_atom": 5.3, "centre_eV": -3.78, "lower_mark_eV": -4.1, "upper_mark_eV": -1.7}, "I 5p": {"electrons_per_atom": 5.7, "centre_eV": -1.5, "lower_mark_eV": -2.8, "upper_mark_eV": -0.5}}, "shares_within_0.3_eV_of_the_valence_band_top_percent": {"I 5p": 88, "Mn 3d": 10, "Ca 3d": 1, "the rest": 1}, "shares_within_0.3_eV_of_the_conduction_band_bottom_percent": {"Mn 3d": 70, "Ca 3d": 16, "I 5p": 5, "the rest": 9}, "shares_of_the_highest_filled_state_percent": {"I 5p": 89, "Mn 3d": 10, "Ca 3d": 1, "the rest": 1}, "shares_of_the_lowest_empty_state_percent": {"Mn 3d": 53, "Ca 3d": 20, "I 5p": 9, "the rest": 18}}, "ground_state": {"method": "r²SCAN+U+rVV10", "program": "our DFT code", "energy_above_hull_meV_per_atom": 13, "magnetic_order": "antiferromagnetic"}, "notes_on_the_results": {"notes": ["The highest energy at which Cs 5p holds most of the states is −7.66 eV, and the next band begins 3.55 eV above that.", "The remaining notes are on the crystal's structure and ground state.", "The spins lie 7.2 Å or more apart and hardly couple, so they would be paramagnetic at all but the lowest temperatures.", "The ground state's band edges weren't searched for again with spin–orbit coupling, so its gap with that may be too wide."]}, "run_times": {"this_property": ["Our DFT code, r²SCAN+U+rVV10 single point with density of states, 2 runs (20 atoms, 4×4×4 k-mesh, 8×8×8 k-mesh for the density of states, spin-polarised): 7.0 to 7.5 min each on 16 vCPUs (Intel Xeon).", "Of these, the runs added for the analysis of the shells (methods run: r²SCAN+U+rVV10) used 2.0 vCPU-hours.", "Of these, the runs added for the analysis of the band edges (methods run: r²SCAN+U+rVV10) used 1.9 vCPU-hours.", "A calculation may also rest on runs that weren't added for it."]}}